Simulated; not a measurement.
{"formula": "LiTlHPO3", "space_group": "C2", "property": "point defect", "of": {"defect": "C on O's site", "site": ["O", "4c", 0.1362, 0.1904, 0.268]}, "method": {"name": "r²SCAN+rVV10 supercell at one k-point, searched from several starting structures in PBEsol, relaxed in VASP, given its energies by single points in our DFT code, corrected for its size, and set against HSE06's band edges", "program": "VASP 6.6.1 for the supercells' structures, with our DFT code for their energies, our DFT code for the band edges and the permittivity, and pydefect 0.10.1 for the correction", "known_error": "Twenty-four acceptors' levels were 0.26 eV from measured ones on average, and mostly too deep; formation energies were 0.5 eV off for Schottky and Frenkel pairs, nearly all in halides, and a like calculation of neutral oxygen vacancies was 0.8 eV off. All those tests but the oxygen vacancies' had VASP's energies for the supercells, and not our DFT code's. The cells weren't relaxed again in our DFT code, which would usually change the energies only slightly. A capture's relaxation and emission peak are more sensitive to that."}, "notes": ["Charges from +4 to −4 were calculated, in a supercell of 84 atoms whose images lie 10.6 Å apart. There, at one mean-value k-point, away from Γ, VASP relaxed 31 defect structures with PBEsol, and then, with r²SCAN+rVV10, the best at each charge that the defect held. A relaxation stops, often at its first step in the second functional, once it is predicted to gain under 4 meV more in the first or 8 meV in the second, and that gain is counted. One that runs out of steps may have up to 50 meV left. The size correction (after Kumagai and Oba) uses a static permittivity of 9.6 to 13.7 by axis. Of three sites it is on the one that is lowest at a charge of −2, by 0.17 and 0.32 eV in PBEsol. Its other charges were started only there, and on another site its levels may differ.", "The remaining notes are on the crystal's structure and ground state.", "The gap in r²SCAN+rVV10 is typically 20 to 30% too narrow, by our tests.", "With spin–orbit coupling a gap in r²SCAN+rVV10 is usually too narrow, so it needn't be nearer the real one than the gap without."], "caution": "Some of these results are doubtful; see the notes after them.", "structure": {"cell": {"a": 14.194, "b": 5.006, "c": 5.317, "beta": 90.73}, "sites": [["Li", "4c", 0.2483, 0, 0.1843], ["Tl", "4c", 0.0891, 0.0319, 0.7497], ["H", "4c", 0.0568, 0.6013, 0.2177], ["P", "4c", 0.1429, 0.4919, 0.3083], ["O", "4c", 0.1362, 0.1904, 0.268], ["O", "4c", 0.1494, 0.5633, 0.5871], ["O", "4c", 0.2202, 0.6218, 0.1512]], "relaxed_in": "r²SCAN+rVV10", "starting_structure": "a measured one from the Crystallography Open Database"}, "values": {"host_band_gap_eV": 5.14, "stable_charges": [3, 2, 1, 0, -1, -2], "transition_levels": [{"charges": "+3/+2", "above_valence_band_eV": 0.7, "below_conduction_band_eV": 4.44}, {"charges": "+2/+1", "above_valence_band_eV": 1.45, "below_conduction_band_eV": 3.69}, {"charges": "+1/0", "above_valence_band_eV": 1.98, "below_conduction_band_eV": 3.15}, {"charges": "0/-1", "above_valence_band_eV": 2.29, "below_conduction_band_eV": 2.85}, {"charges": "-1/-2", "above_valence_band_eV": null, "below_conduction_band_eV": null}], "formation_energy_with_fermi_level_at_valence_band_top_eV": {"+4": 2.25, "+3": 2.19, "+2": 2.89, "+1": 4.34, "0": 6.32, "-1": null, "-2": 11.93, "-3": 17.11, "-4": 22.34}, "formation_energy_with_fermi_level_in_mid_gap_eV": null, "growth_for_these_energies": {"chemical_potentials_from_elements_at_0_K_eV": {"C": -1.23, "O": -3.35}, "in_equilibrium_with": ["solid PH₃ from our own calculations", "solid Tl₃PO₄ from the Materials Project", "solid TlH₂PO₄ from the Materials Project", "solid CH₄ from the Materials Project", "solid TlP₂ (structure by analogy)"]}, "unpaired_electrons": {"+3": 1, "+2": 0, "+1": 1, "0": 0, "-1": null, "-2": 0}}, "ground_state": {"method": "r²SCAN+rVV10", "program": "our DFT code", "energy_above_hull_meV_per_atom": 1, "magnetic_order": "none"}, "notes_on_the_results": {"notes": ["Aligned by the mean electrostatic potential, HSE06's valence-band top lies 0.41 eV below r²SCAN+rVV10's, and its conduction-band bottom 0.25 eV above r²SCAN+rVV10's, whose gap is 4.47 eV with the supercell's settings. These values leave out spin–orbit coupling, which narrows the ground state's gap by 0.39 eV. Unless it is said below, a deep level stays put while those edges move, so its depth changes by that edge's shift.", "The formation energies and levels are from single points in our DFT code with r²SCAN+rVV10, at the same k-point, on the structures that VASP relaxed: the perfect cell's and the defect's at charges of +4, +3, +2, +1, 0, −1, −2, −3 and −4. The elements' energies are our DFT code's too, as the chemical potentials are. The structures, the spins, the orbitals that decide which states count and the relaxation that follows a capture are VASP's. So are r²SCAN's own gap and band edges above, and the energy by which the perfect crystal traps a carrier, which therefore compares only roughly with the energies here.", "At a charge of −2, it has 1 P at 1.68 Å, where O had 1 P at 1.53 Å, and lies 0.5 Å off the site. At a charge of −1, with one unpaired electron and 51% of the atoms' spin on one C, it has 1 P at 1.71 Å, where O had 1 P at 1.53 Å, and lies 0.4 Å off the site. At a charge of 0, it has 1 P at 1.75 Å, where O had 1 P at 1.53 Å, and lies 0.5 Å off the site. At a charge of +1, with one unpaired electron and 61% of the atoms' spin on one C, it has 1 P at 1.82 Å, where O had 1 P at 1.53 Å, and lies 0.9 Å off the site. At a charge of +2, it has 1 P at 1.83 Å, where O had 1 P at 1.53 Å, and lies 1.0 Å off the site.", "At a charge of +4 it or the atoms near it can rearrange, but the best such structure that was found misses being stable by 0.06 eV where it comes nearest: it has 1 P at 1.86 Å and 1 Tl at 2.23 Å, where O had 1 P at 1.53 Å, and lies 1.1 Å off the site, and one Tl atom has moved 1.7 Å towards the defect's site.", "By these energies the crystal can't form from H₂ and O₂ at 1000 K and 1 bar (−0.71 eV for H and −1.10 eV for O), so the growth that needs the least of those gases is taken, whether or not it is the best.", "At a charge of −4 at least one starting structure didn't settle, or rearranged the whole cell, and is left out. Not every starting structure settled in the search for a distortion that traps a hole at a charge of −4, so a lower state at a charge of −3 may have been missed.", "The size correction reaches 2.3 eV, so the energy at a charge of +4 and −4 is less sure. By this method, the last hole at a charge of +3 is bound hardly more deeply, if at all, than one that traps itself in the perfect crystal, which gains 0.78 eV with its self-interaction avoided. So it may belong or pass to the host, and that charge may not be stable. Its structure at a charge of +3 isn't described here, and may differ by bonds that are broken or made. Only the nearest neighbours are listed, so longer bonds may be left out. In such a compound of Tl, HSE06's gap may be too wide as well as too narrow, and the levels' depths err with it. The edges' error also passes into the formation energies of charged states, and of those with a shallow or localised carrier.", "With two or more holes, this defect may have a lower structure than the search found, since the atoms around it can then bond or move in more ways than were tried. So the values that this is likeliest to change aren't given, and the others are for the structures that were found.", "At some charges this defect may be lower with a carrier that traps itself beside it, since such a trap wasn't sought at every charge. So the values that this is likeliest to change aren't given, and the others are for the structures that were found."]}, "run_times": {"this_property": ["Our DFT code, r²SCAN single point, 2 runs (14 atoms): 11 s (60 k-points) and 19 s (192 k-points) on 4 vCPUs (AMD EPYC).", "Our DFT code, r²SCAN single point with band energies, 2 runs (14 atoms, 60 k-points): 8 s (bands at 68 k-points) and 11 s (bands at 110 k-points) on 16 vCPUs (AMD EPYC).", "Our DFT code, HSE06 single point with band energies (14 atoms, 36 k-points, bands at 7 k-points): 58 s on 16 vCPUs (Intel Xeon).", "Our DFT code, r²SCAN single point with band energies (14 atoms, 100 k-points, bands at 4 k-points): 15 s on 4 vCPUs (Intel Xeon).", "Our DFT code, r²SCAN DFPT Γ-point phonons, permittivity and Born charges with their ground state (14 atoms, 60 k-points, further k-points of its own for the field's response): 39 s on 16 vCPUs (Intel Xeon).", "pydefect, finite-size charge corrections, 38 runs: 2 to 3 s each on 4 vCPUs, summing to 82 s.", "Our DFT code, r²SCAN+rVV10 single point, 10 runs (84 atoms, 1 k-point): from 25 s (charged cell) to 61 s (spin-polarised, charged cell) on 4 vCPUs (Intel Xeon), summing to 7.1 min.", "Our DFT code, r²SCAN+rVV10 single point with band energies (14 atoms, 100 k-points, bands at 4 k-points): 29 s on 4 vCPUs (Intel Xeon).", "Its runs, timed or not, include those on the perfect crystal, and any on an element, but not those behind its hull of competing phases."]}}